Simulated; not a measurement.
{"formula": "Ni2Pd3Cu3", "space_group": "Immm", "property": "magnetocrystalline anisotropy and orbital moments", "method": {"name": "r²SCAN with spin–orbit coupling, in the projected form, by second variation, summed by tetrahedra", "program": "dft", "known_error": "On 20 ferromagnetic metals in our tests, given their measured structures and orders, it had the measured easy direction for 16 and the anisotropy constant within a factor of two for 10, but another order can reverse its sign. r²SCAN has no unique form for spins that can tilt. On 60 random magnets with small cells, in the DFT code but with smearing, older PAW data and coarser k-meshes, the spin–orbit part in its multicollinear form, which we trust less, differed from the projected form's by a median of 21%, and had the other sign for 6. In the projected form, second variation came within 10% of self-consistent runs for 56 of the 58 of those that had both."}, "notes": ["The anisotropy field is 2K/M, the magnetic hardness is √(K/μ₀M²), and the bound on the energy product is for a coercivity as large as that field.", "The anisotropy is for 0 K, and includes the dipolar energy. We haven't tested the orbital moments against measurements.", "An element's sites are numbered as they come in the structure.", "The remaining notes are on the crystal's structure and ground state.", "r²SCAN can give a metal moments that are too large, or that the real one lacks, and can choose the wrong order."], "values": {"anisotropy_constant_MJ_per_m3": 0.44, "anisotropy_energy_meV_per_magnetic_atom": 0.14, "easy_axis": "a", "hard_axis": "c", "direction_is_clear_of_the_k_point_error": true, "anisotropy_field_T": 4.6, "magnetic_hardness_parameter": 3.09, "bound_on_the_energy_product_kJ_per_m3": 12, "spin_magnetisation_T": 0.24, "orbital_moments_μB": {"spins along a": {"Ni": 0.071, "Pd1": 0.01, "Pd2": 0.014, "Cu2": 0.002}, "spins along b": {"Ni": 0.084, "Pd1": 0.007, "Pd2": 0.02, "Cu2": 0.004}}}, "structure": {"cell": {"a": 3.543, "b": 3.794, "c": 15.052}, "sites": [["Ni", "4i", 0, 0, 0.2496], ["Pd", "2a", 0, 0, 0], ["Pd", "4j", 0.5, 0, 0.369], ["Cu", "2c", 0.5, 0.5, 0], ["Cu", "4j", 0.5, 0, 0.1307]], "relaxed_in": "r²SCAN", "starting_structure": "a calculated one from the Alexandria database"}, "ground_state": {"method": "r²SCAN", "program": "dft", "energy_above_hull_meV_per_atom": 66, "magnetic_order": "ferromagnetic"}, "notes_on_the_results": {"notes": ["Spin–orbit coupling is added to the collinear state by second variation. In r²SCAN the spin moments within atomic spheres are Ni 0.88, Pd1 0.06, Pd2 0.16, Cu2 0.04 μB.", "The easiest direction is a. Spins along b cost 0.139 meV per magnetic atom more, and along c, the hardest, 0.263. The barrier between the first two is K = 0.44 MJ/m³, to within about 0.04 from the k-points and how they are summed.", "In meV per magnetic atom, the energy along b less that along a is made of +0.115 from spin–orbit coupling in second variation with smearing, +0.025 from removing the smearing and +0.000 from the dipolar fields between the atoms (without a sample's shape). Half the change in each element's spin–orbit energy is Ni +0.137, Pd −0.007, Cu −0.025. That splits what two elements cause together equally between them, and would add up to the first part if second order were exact.", "Orbital moments are means over a site's atoms, projected on orthogonalised (Löwdin) atomic orbitals, in second variation, and positive where parallel to the atom's spin.", "The dipolar part is summed over the spin density of the run without spin–orbit coupling. It leaves out each atom's field on itself, taking an atom to be all the points that lie nearest to it.", "In its projected form, r²SCAN sees the spin density only along the direction that is being tested, so a tilt of the spins away from that direction has no exchange field.", "By the DFT code's own check, the state without spin–orbit coupling may be unstable. No lower one was sought, and it could have another anisotropy.", "The finest k-mesh has 3,840 points. The directions' energies are summed on it by tetrahedra, which have no smearing but converge more slowly with the k-mesh. The density, the spin and orbital moments and the elements' shares have a Gaussian smearing of 0.1 eV. The PAW data and the cutoff, of 528 eV, are the defaults of the DFT code."]}, "run_times": {"this_property": ["r²SCAN single point (8 atoms, 480 k-points, spin-polarised): 87 s on 4 vCPUs (Intel Xeon).", "NumPy and SciPy, dipolar sum over the spin density: 8 s on 4 vCPUs (Intel Xeon).", "r²SCAN single point with force-theorem magnetic anisotropy, continued from the converged state (8 atoms, 480 k-points, 3,840-point k-mesh for the non-self-consistent bands, spin-polarised): 14 min on 4 vCPUs (Intel Xeon).", "Together these used 63 vCPU-minutes."]}}